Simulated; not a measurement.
{"material": "amorphous La₀.₉Hf₀.₁O₁.₅₅ on Si", "family": "amorphous insulators on silicon, germanium and other cubic channels", "design": {"channel": "Si", "host": "La", "guest": "Hf", "share": 0.1, "nitrogen": 0}, "what": "one cell of amorphous La₀.₉Hf₀.₁O₁.₅₅", "formula": "Hf4La32O56", "method": "Quenched from the melt with the learned potential PET-MAD, which also gave the vibrations, and relaxed with its cell in r²SCAN (our DFT code). The gap with vibrations is from one snapshot, so its difference from the gap at rest is noisy. A gap is at Γ. It passes over one filled level for every 20 anions, and up to as many empty ones that are spread over fewer than ten atoms. The optical permittivity is from r²SCAN in VASP.", "check_against_measurements": {"summary": "This method failed its check, against internal photoemission from one group on 12 channels and photoemission from seven groups on silicon. Between channels, a change in the insulator's conduction edge over the channel's valence edge was 0.68 eV off (root mean square), where 0.5 was allowed and predicting no change gives 0.70. A change of insulator was 0.69 eV off for electrons, against 0.64, and 0.87 for holes, against 0.92. Without silica, both were about twice as far off as predicting no change. Against internal photoemission, the conduction edges of insulators other than silica lay 0.5 eV too low on silicon, on average, and 0.5 eV too high on germanium. Barriers for holes were 0.7 eV too high on average, and Al₂O₃'s and HfO₂'s on silicon 0.9 to 2.3 eV too high. Nine of the alloy channels weren't compared, SiGe among them. The channel's gap, which the barrier for electrons subtracts, is unchecked, as are the density, the permittivity and the bonds.", "properties": {}}, "caveats": ["By our own rule, a cell is partly crystallised if its cations' strongest Bragg peak is over half a perfect crystal's. Glassy ones have 0.15 to 0.4 of it, and some lie between.", "The hybrid's gaps of these glasses can miss those of real films by about 2 eV either way. Silica's is 9.9 eV against a measured 8.9 (Afanas'ev and Stesmans, 2000)."], "quench_ps": 14.1, "partly_crystallised": false, "density_g_cm3": 6.274, "optical_permittivity_zz": 4.111, "gap_ev": {"r2scan": 3.623, "hse06": 4.635, "dielectric_dependent_pbe0": 5.318, "dielectric_dependent_pbe0_with_vibrations": 4.489}, "cations": {"Hf": {"anions_around": 6.0, "median_bond_angstrom": 2.095}, "La": {"anions_around": 6.25, "median_bond_angstrom": 2.443}}, "largest_force_left_ev_angstrom": 0.041, "structure_from_learned_potential": {"lattice_angstrom": [[11.667, 0.0, 0.0], [0.0, 11.667, 0.0], [0.0, 0.0, 11.667]], "sites_fractional": [["O", 0.567, 0.1244, 0.6597], ["La", 0.9326, 0.3352, 0.5523], ["O", 0.5851, 0.883, 0.6472], ["O", 0.7521, 0.7042, 0.7132], ["O", 0.042, 0.8864, 0.2147], ["O", 0.8409, 0.492, 0.1432], ["O", 0.6538, 0.684, 0.147], ["La", 0.0667, 0.6461, 0.3944], ["La", 0.7566, 0.1761, 0.3414], ["La", 0.2047, 0.7804, 0.6287], ["O", 0.1656, 0.3797, 0.8806], ["O", 0.6138, 0.0291, 0.4233], ["La", 0.1043, 0.562, 0.825], ["Hf", 0.4615, 0.3924, 0.2729], ["O", 0.3903, 0.7279, 0.1035], ["O", 0.527, 0.6359, 0.6226], ["O", 0.3068, 0.165, 0.9079], ["La", 0.4532, 0.0542, 0.0155], ["O", 0.442, 0.9295, 0.8499], ["La", 0.2348, 0.2421, 0.7346], ["La", 0.727, 0.5626, 0.2974], ["O", 0.562, 0.2711, 0.3607], ["O", 0.7672, 0.0089, 0.749], ["O", 0.9895, 0.0728, 0.9996], ["O", 0.7717, 0.9754, 0.2306], ["La", 0.1395, 0.0643, 0.4969], ["O", 0.118, 0.2545, 0.5578], ["O", 0.506, 0.6839, 0.9108], ["La", 0.6235, 0.8339, 0.8637], ["O", 0.6332, 0.3832, 0.7095], ["La", 0.238, 0.3994, 0.4762], ["La", 0.7066, 0.2017, 0.7842], ["La", 0.4587, 0.525, 0.7829], ["O", 0.2881, 0.6447, 0.7751], ["O", 0.2857, 0.3898, 0.2649], ["O", 0.8214, 0.3688, 0.3787], ["La", 0.7038, 0.3406, 0.0584], ["O", 0.0488, 0.4461, 0.4236], ["Hf", 0.5261, 0.5919, 0.0704], ["O", 0.9301, 0.5894, 0.9117], ["O", 0.6253, 0.4977, 0.9495], ["Hf", 0.693, 0.02, 0.5798], ["O", 0.3873, 0.4861, 0.0174], ["O", 0.6207, 0.7176, 0.4092], ["La", 0.9977, 0.2741, 0.9377], ["O", 0.2246, 0.5981, 0.5238], ["La", 0.135, 0.0029, 0.8773], ["O", 0.6109, 0.9259, 0.04], ["O", 0.4373, 0.2357, 0.1625], ["O", 0.9489, 0.4674, 0.6934], ["O", 0.8471, 0.2174, 0.1577], ["La", 0.7925, 0.021, 0.0363], ["La", 0.6047, 0.8581, 0.2331], ["O", 0.4377, 0.4467, 0.4395], ["O", 0.3552, 0.8482, 0.5207], ["O", 0.1485, 0.6628, 0.0013], ["O", 0.0566, 0.1693, 0.7901], ["La", 0.947, 0.6771, 0.0818], ["La", 0.9755, 0.3876, 0.239], ["O", 0.8273, 0.8487, 0.9289], ["O", 0.1017, 0.274, 0.1157], ["La", 0.3189, 0.7724, 0.9286], ["O", 0.5984, 0.4479, 0.1786], ["La", 0.7809, 0.5161, 0.8029], ["O", 0.2157, 0.0059, 0.6824], ["La", 0.8932, 0.8494, 0.7422], ["La", 0.2527, 0.877, 0.2161], ["O", 0.2559, 0.9481, 0.0301], ["La", 0.0474, 0.0913, 0.1938], ["O", 0.4401, 0.9678, 0.2113], ["La", 0.901, 0.8868, 0.3676], ["La", 0.4259, 0.1136, 0.3405], ["O", 0.0595, 0.5679, 0.2084], ["O", 0.3604, 0.3838, 0.667], ["La", 0.2867, 0.3112, 0.0467], ["O", 0.4462, 0.5697, 0.2478], ["O", 0.7871, 0.8743, 0.5442], ["O", 0.7791, 0.1705, 0.5543], ["O", 0.0577, 0.8433, 0.5028], ["O", 0.643, 0.1584, 0.9675], ["La", 0.413, 0.994, 0.6513], ["O", 0.9641, 0.095, 0.3784], ["O", 0.8766, 0.6938, 0.3176], ["O", 0.2413, 0.7031, 0.3126], ["La", 0.2535, 0.5768, 0.1563], ["La", 0.5224, 0.307, 0.5633], ["Hf", 0.6503, 0.7448, 0.5782], ["O", 0.8163, 0.3318, 0.8887], ["O", 0.3514, 0.163, 0.5259], ["O", 0.0849, 0.8191, 0.7913], ["O", 0.2208, 0.0597, 0.3136], ["La", 0.408, 0.6554, 0.434]]}, "structure_after_r2scan": {"lattice_angstrom": [[11.838, 0.008, -0.216], [0.008, 11.691, 0.044], [-0.216, 0.044, 11.584]], "sites_fractional": [["O", 0.575, 0.1222, 0.6589], ["La", 0.9423, 0.3291, 0.5573], ["O", 0.5838, 0.8798, 0.6462], ["O", 0.7415, 0.6943, 0.72], ["O", 0.038, 0.8855, 0.2081], ["O", 0.8372, 0.4953, 0.1384], ["O", 0.6473, 0.6857, 0.147], ["La", 0.0729, 0.6472, 0.3865], ["La", 0.7565, 0.1758, 0.3482], ["La", 0.2073, 0.7852, 0.6246], ["O", 0.1665, 0.3841, 0.8832], ["O", 0.6155, 0.0271, 0.4268], ["La", 0.1016, 0.5691, 0.8277], ["Hf", 0.4636, 0.3943, 0.2739], ["O", 0.387, 0.7266, 0.1004], ["O", 0.52, 0.6393, 0.6203], ["O", 0.3032, 0.1669, 0.9123], ["La", 0.4538, 0.0575, 0.0137], ["O", 0.4438, 0.9308, 0.8483], ["La", 0.2366, 0.2487, 0.7383], ["La", 0.7304, 0.5667, 0.2932], ["O", 0.5641, 0.2718, 0.3643], ["O", 0.7632, 0.9942, 0.7631], ["O", 0.9838, 0.0773, 0.9896], ["O", 0.7704, 0.9765, 0.236], ["La", 0.1496, 0.0658, 0.491], ["O", 0.1276, 0.2554, 0.5539], ["O", 0.4999, 0.6867, 0.9106], ["La", 0.6193, 0.8343, 0.8689], ["O", 0.6496, 0.3755, 0.7045], ["La", 0.242, 0.4009, 0.4719], ["La", 0.7163, 0.1953, 0.7847], ["La", 0.4528, 0.5318, 0.78], ["O", 0.2821, 0.644, 0.7753], ["O", 0.2898, 0.3878, 0.2633], ["O", 0.8245, 0.3656, 0.382], ["La", 0.6954, 0.3384, 0.0596], ["O", 0.0496, 0.4479, 0.4263], ["Hf", 0.5209, 0.5915, 0.07], ["O", 0.9253, 0.6279, 0.8896], ["O", 0.6166, 0.4981, 0.9449], ["Hf", 0.6978, 0.0117, 0.5852], ["O", 0.3854, 0.4825, 0.022], ["O", 0.6203, 0.7138, 0.4091], ["La", 0.9983, 0.2777, 0.9276], ["O", 0.2306, 0.6, 0.5199], ["La", 0.1296, 0.0066, 0.8694], ["O", 0.6099, 0.9298, 0.0423], ["O", 0.4401, 0.2355, 0.1618], ["O", 0.9484, 0.4468, 0.7131], ["O", 0.8414, 0.2141, 0.1629], ["La", 0.7899, 0.0234, 0.0415], ["La", 0.6054, 0.8597, 0.2357], ["O", 0.4395, 0.447, 0.4395], ["O", 0.3497, 0.8573, 0.5139], ["O", 0.1469, 0.6687, 0.9998], ["O", 0.0567, 0.1759, 0.7791], ["La", 0.945, 0.6897, 0.0821], ["La", 0.9705, 0.389, 0.2382], ["O", 0.8299, 0.842, 0.9585], ["O", 0.0939, 0.2762, 0.1149], ["La", 0.317, 0.7776, 0.9256], ["O", 0.598, 0.4497, 0.1812], ["La", 0.7776, 0.5092, 0.8074], ["O", 0.2211, 0.005, 0.6828], ["La", 0.8892, 0.8241, 0.7733], ["La", 0.2495, 0.8797, 0.2117], ["O", 0.2521, 0.9492, 0.0233], ["La", 0.0412, 0.0917, 0.1904], ["O", 0.4397, 0.9664, 0.2102], ["La", 0.9032, 0.8877, 0.3727], ["La", 0.4288, 0.113, 0.3382], ["O", 0.0608, 0.5649, 0.2037], ["O", 0.3652, 0.3819, 0.6681], ["La", 0.2811, 0.3099, 0.053], ["O", 0.4461, 0.57, 0.2473], ["O", 0.7866, 0.8652, 0.5489], ["O", 0.7906, 0.1557, 0.5597], ["O", 0.0663, 0.8397, 0.4911], ["O", 0.6394, 0.1596, 0.9645], ["La", 0.4175, 0.9959, 0.648], ["O", 0.9717, 0.0922, 0.3788], ["O", 0.8801, 0.6982, 0.3095], ["O", 0.2431, 0.7043, 0.3059], ["La", 0.2527, 0.5774, 0.1518], ["La", 0.5244, 0.3059, 0.566], ["Hf", 0.6486, 0.7424, 0.5799], ["O", 0.813, 0.3304, 0.9017], ["O", 0.3563, 0.1621, 0.5215], ["O", 0.0855, 0.8199, 0.786], ["O", 0.2213, 0.0621, 0.3053], ["La", 0.4088, 0.6571, 0.4314]]}, "run_times": ["r²SCAN and HSE06 on the channel's crystal in our DFT code (8 atoms): 26 s on 16 vCPUs (Intel Xeon).", "melt, quench and vibrations of the glass with PET-MAD, 6 runs (92 atoms): 702 to 2,034 s each on 4 vCPUs (AMD EPYC, Intel Xeon).", "r²SCAN relaxation of the glass in our DFT code, 6 runs (92 atoms): 170 to 773 s each on 16 vCPUs (AMD EPYC, Intel Xeon).", "levels of the glass in our DFT code, once with HSE06 and twice with dielectric-dependent PBE0, 6 runs (92 atoms): 469 to 843 s each on 16 vCPUs (AMD EPYC, Intel Xeon).", "melt and quench of the insulator on the channel with PET-MAD, 10 runs (206 atoms): 466 to 1,811 s each on 16 vCPUs (AMD EPYC, Intel Xeon).", "r²SCAN relaxation of the stack in our DFT code, 10 runs (206 atoms): 131 to 297 s each on 16 vCPUs (AMD EPYC, Intel Xeon)."]}